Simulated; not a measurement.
{"material": "amorphous SiO₂/largely crystalline HfO₂ with an oxide layer of 75% Ti and 25% Dy", "family": "dipole layers between amorphous silica and largely crystalline hafnia", "design": {"dopant": "Dy", "codopant": "Ti", "share": 75}, "added_cations_1e14_per_cm2": {"Dy": 1.81, "Ti": 5.44}, "method": "Learned potentials made this structure. NEP89 quenched the two films, and PET-MAD relaxed them, and then, with every mass set to 25 u, melted the middle of the stack at 5000 K, held it at 3200 K for 4.5 ps, cooled it to 1400 K in 9 ps and then to 100 K, and relaxed it. r²SCAN in our DFT code at 500 eV (PAW, Γ point, dipole correction) then relaxed it for up to 12 steps, towards 0.12 eV/Å. Atoms tagged 0 stayed where the potentials put them, and those tagged 2 moved as one body. The undoped stacks' and crystalline oxides' values were calculated beforehand in our DFT code, with the same PAW files. A threshold shift is the vacuum step of a blank, which is the same stack with a layer of HfO₂, less this stack's. The learned potential is poor for open 4f shells, so it melted Y in place of Dy, and only the DFT relaxation tells the two apart. There Dy is trivalent, with its 4f electrons held in the core, so their levels are left out of the gap.", "check_against_measurements": "This method missed its check: for six elements, differences between mean shifts were 0.32 V off, where 0.25 was allowed and predicting no change gives 0.44. That supports a large change's direction, and not its size. The other quantities are unchecked. Measured with Dy alone, in other stacks: about −0.25 V from a 1 nm cap, of which an unknown share reached the interface (Van Elshocht et al., Journal of Vacuum Science and Technology B 27, 209, 2009). Measured with Ti alone, in other stacks: about +0.25 V for 1 nm of its oxide (Maeng et al., Applied Physics Letters 96, 082905, 2010).", "limits": "There is no silicon channel, gate metal or fixed charge, and the layer was put at the interface by hand. The potentials have no explicit long-range electrostatics. PET-MAD's energies favour large dipoles more than r²SCAN's do, so it probably exaggerates differences between layers. The slab's free faces can set its gap. The melt's height is fixed by an assumed volume for each oxide, which the added thickness mostly repeats.", "note": "This is one small glass. Its step scatters from glass to glass by 0.6 to 1.2 V, depending on the layer, so only the mean of many is a prediction. A state's shares are as our DFT code divides it among the atoms, and another division would give other shares.", "caution": "Some of these results are doubtful; see the notes after them.", "zero_of_the_shifts": "The blank only adds HfO₂ to HfO₂, which should shift nothing, yet its vacuum step lies 0.26 ± 0.05 V from that of the stack with no layer, for an unknown cause. So the zero of these shifts is unsure by about that much, and those from the blank were mostly more negative than the measured ones. This layer's mean shift is negative from the blank and positive from the stack with no layer, so the calculation doesn't show which way it moves a threshold.", "threshold_shift_of_all_cells_V": {"mean": -0.011, "standard_error": 0.064, "cells": 127, "mean_from_the_stack_with_no_layer": 0.257}, "r2SCAN": {"vacuum_step_hafnia_less_silica_eV": -1.836, "slab_gap_eV": 3.053, "highest_filled_state_shares": {"Si": 0.03, "O": 0.94, "Hf": 0.0, "Ti": 0.01, "Dy": 0.01}, "lowest_empty_state_shares": {"Si": 0.0, "O": 0.19, "Hf": 0.04, "Ti": 0.77, "Dy": 0.0}, "threshold_shift_V": -0.306, "largest_force_left_eV_per_angstrom": 0.057, "dopants": {"Dy": {"effective_coordination_number": 5.49, "oxygen_bond_angstrom": 2.298, "share_of_its_oxygens_on_Si": 0.45, "share_of_its_oxygens_on_Hf": 0.27}, "Ti": {"effective_coordination_number": 4.29, "oxygen_bond_angstrom": 1.883, "share_of_its_oxygens_on_Si": 0.26, "share_of_its_oxygens_on_Hf": 0.52}}, "Si_O_Si_bridges": 42, "oxygens_on_one_Si": 12, "O_O_bonds": 0}, "structure_from_the_learned_potentials": {"cell_angstrom": [10.5, 10.5, 29.0], "elements": "Si Si O O O Si O Si Si O O Si O O Si O O O O O O Si O O Si Si Si Si O O O Si O O O O Si O Si O O O O O Si O O O Si O O Si O Si O O Si O O O Si O Si O O O O O Si O Si O Hf O Hf O O O O O O O O O Hf Hf Hf Hf O O O O O O O Hf Hf Hf O O O O O Hf Hf O O O O Hf O Hf O O O Hf O Hf Hf O Hf O O Hf O O O O Hf Hf Hf O Hf O O O O O Hf O Hf O O O O O Ti Dy O Ti O O O Dy Ti O O O O O O O Ti Ti Ti O O", "tags": "11010011101110000100101101000010011000100000001101111100010111110011101111111111112121212122211211222122222122221212212212121221212111212111122211111111111111111111111", "positions_angstrom": [[1.567, 7.6, 12.639], [5.748, 7.54, 9.474], [6.332, 1.3, 5.143], [2.907, 6.54, 12.429], [5.314, 8.679, 8.35], [4.929, 1.329, 5.996], [4.115, 2.704, 10.899], [7.76, 4.31, 10.458], [3.274, 9.824, 13.144], [9.841, 3.925, 6.87], [6.15, 4.311, 10.782], [7.778, 1.723, 12.008], [1.838, 4.113, 12.202], [1.359, 10.039, 5.389], [8.41, 9.022, 7.337], [3.289, 8.158, 5.57], [5.456, 6.79, 6.366], [8.39, 5.741, 10.852], [3.045, 9.826, 7.582], [9.927, 9.384, 6.908], [4.478, 6.627, 9.944], [8.284, 3.799, 7.331], [2.124, 1.211, 10.112], [0.637, 9.401, 16.594], [10.483, 0.13, 6.035], [9.921, 4.3, 15.122], [7.74, 1.018, 5.917], [6.879, 6.454, 7.061], [4.402, 2.863, 6.077], [0.426, 1.409, 6.905], [0.188, 2.292, 11.478], [3.821, 6.833, 6.349], [3.861, 0.31, 5.306], [5.014, 4.152, 13.137], [0.515, 5.291, 15.798], [8.003, 7.577, 6.732], [0.567, 2.962, 7.296], [3.082, 6.84, 7.827], [0.6, 1.731, 10.031], [7.867, 2.301, 6.904], [8.279, 9.181, 8.929], [9.19, 0.723, 5.163], [6.716, 6.516, 8.68], [3.444, 5.372, 5.722], [4.472, 10.071, 8.356], [1.948, 3.514, 6.722], [3.428, 2.791, 15.65], [4.392, 0.106, 9.864], [2.856, 9.693, 5.952], [0.697, 6.644, 11.624], [8.33, 3.109, 11.369], [3.462, 5.797, 8.996], [6.424, 7.968, 10.866], [0.723, 3.066, 12.8], [8.104, 3.951, 8.923], [0.556, 2.949, 8.914], [3.469, 4.04, 6.672], [2.126, 9.061, 12.259], [7.447, 10.14, 6.699], [7.917, 0.504, 10.952], [5.347, 3.298, 11.789], [8.403, 1.431, 13.47], [1.914, 5.528, 11.506], [9.201, 8.77, 11.301], [3.98, 4.497, 8.177], [5.157, 0.792, 7.53], [2.266, 5.351, 9.957], [6.191, 1.98, 12.195], [3.581, 1.177, 10.776], [7.414, 4.981, 6.636], [8.94, 9.968, 10.234], [10.176, 0.414, 9.716], [7.629, 6.295, 16.431], [1.003, 7.4, 18.055], [9.245, 9.343, 17.484], [5.691, 5.364, 19.632], [7.743, 5.333, 18.197], [5.612, 4.672, 16.728], [6.255, 2.486, 15.245], [8.534, 0.112, 16.231], [9.25, 7.551, 16.282], [9.354, 7.373, 20.112], [2.366, 9.559, 23.849], [0.393, 4.763, 18.846], [2.364, 2.874, 22.323], [2.209, 4.015, 18.579], [5.863, 8.123, 22.329], [8.102, 1.81, 15.367], [4.114, 6.72, 21.843], [7.878, 10.383, 18.846], [9.365, 9.555, 23.854], [7.613, 9.242, 22.036], [2.363, 1.498, 23.796], [7.307, 6.987, 13.195], [3.068, 10.359, 17.109], [4.116, 0.209, 23.42], [0.777, 7.299, 15.961], [5.959, 9.244, 18.323], [2.364, 6.749, 23.798], [0.614, 9.242, 22.033], [0.617, 6.721, 21.842], [2.948, 7.738, 16.002], [0.614, 3.992, 22.03], [5.864, 2.875, 22.323], [7.615, 0.208, 23.422], [2.362, 4.307, 23.85], [7.612, 6.722, 21.842], [5.576, 9.778, 16.438], [4.113, 1.471, 21.839], [7.614, 5.458, 23.422], [0.616, 1.47, 21.837], [9.364, 2.874, 22.323], [7.524, 7.937, 18.03], [5.865, 4.303, 23.852], [3.928, 5.485, 14.942], [4.114, 5.458, 23.424], [7.615, 1.47, 21.839], [7.487, 6.656, 19.695], [0.615, 5.458, 23.421], [9.365, 6.745, 23.796], [0.668, 1.395, 19.651], [4.114, 3.993, 22.035], [2.354, 7.963, 20.138], [9.364, 8.124, 22.327], [5.875, 7.062, 15.723], [4.117, 9.245, 22.032], [9.364, 1.494, 23.792], [5.911, 7.919, 20.167], [2.365, 8.125, 22.326], [1.963, 9.23, 18.378], [0.615, 0.209, 23.419], [4.223, 3.06, 18.426], [4.034, 6.626, 19.691], [5.452, 0.223, 19.477], [5.864, 9.552, 23.857], [2.495, 5.364, 20.156], [9.365, 4.305, 23.85], [2.275, 2.729, 20.233], [4.073, 1.547, 19.765], [2.84, 10.393, 14.609], [0.707, 6.438, 19.772], [5.865, 1.493, 23.79], [7.615, 3.993, 22.033], [5.861, 6.744, 23.798], [9.831, 2.789, 15.781], [3.369, 5.586, 17.873], [8.023, 7.344, 11.637], [1.682, 1.426, 15.797], [0.855, 7.664, 14.042], [4.27, 6.337, 16.436], [0.118, 10.079, 18.943], [4.305, 8.01, 18.156], [1.271, 2.244, 17.93], [5.136, 6.666, 13.376], [5.98, 3.883, 18.42], [7.24, 2.534, 18.098], [8.411, 4.892, 15.308], [4.378, 8.758, 13.724], [10.157, 4.073, 13.524], [5.962, 2.653, 20.229], [9.281, 2.177, 20.066], [2.474, 0.239, 19.7], [4.832, 3.624, 15.115], [3.934, 9.368, 15.81], [7.554, 1.523, 19.627], [3.706, 0.575, 12.263], [1.292, 2.025, 13.831]]}, "structure_after_r2SCAN": {"cell_angstrom": [10.5, 10.5, 29.0], "elements": "Si Si O O O Si O Si Si O O Si O O Si O O O O O O Si O O Si Si Si Si O O O Si O O O O Si O Si O O O O O Si O O O Si O O Si O Si O O Si O O O Si O Si O O O O O Si O Si O Hf O Hf O O O O O O O O O Hf Hf Hf Hf O O O O O O O Hf Hf Hf O O O O O Hf Hf O O O O Hf O Hf O O O Hf O Hf Hf O Hf O O Hf O O O O Hf Hf Hf O Hf O O O O O Hf O Hf O O O O O Ti Dy O Ti O O O Dy Ti O O O O O O O Ti Ti Ti O O", "tags": "11010011101110000100101101000010011000100000001101111100010111110011101111111111112121212122211211222122222122221212212212121221212111212111122211111111111111111111111", "positions_angstrom": [[1.382, 7.634, 12.512], [5.732, 7.532, 9.464], [6.332, 1.3, 5.143], [2.742, 6.586, 12.366], [5.314, 8.679, 8.35], [4.929, 1.329, 5.996], [3.988, 2.708, 10.837], [7.678, 4.314, 10.438], [3.098, 9.814, 13.068], [9.841, 3.925, 6.87], [6.057, 4.296, 10.688], [7.647, 1.724, 11.974], [1.683, 4.161, 12.191], [1.359, 10.039, 5.389], [8.41, 9.022, 7.337], [3.289, 8.158, 5.57], [5.456, 6.79, 6.366], [8.265, 5.751, 10.89], [3.045, 9.826, 7.582], [9.927, 9.384, 6.908], [4.467, 6.614, 9.95], [8.284, 3.799, 7.331], [2.043, 1.146, 10.106], [0.39, 9.405, 16.49], [10.483, 0.13, 6.035], [9.681, 4.306, 15.032], [7.74, 1.018, 5.917], [6.879, 6.454, 7.061], [4.402, 2.863, 6.077], [0.426, 1.409, 6.905], [0.082, 2.313, 11.428], [3.821, 6.833, 6.349], [3.861, 0.31, 5.306], [4.869, 4.175, 13.03], [0.256, 5.324, 15.703], [8.003, 7.577, 6.732], [0.567, 2.962, 7.296], [3.082, 6.84, 7.827], [0.542, 1.719, 10.013], [7.867, 2.301, 6.904], [8.279, 9.181, 8.929], [9.19, 0.723, 5.163], [6.716, 6.516, 8.68], [3.444, 5.372, 5.722], [4.472, 10.071, 8.356], [1.948, 3.514, 6.722], [3.175, 2.658, 15.578], [4.357, 0.103, 9.864], [2.856, 9.693, 5.952], [0.561, 6.655, 11.482], [8.215, 3.121, 11.377], [3.45, 5.792, 8.991], [6.383, 7.99, 10.858], [0.566, 3.102, 12.755], [8.104, 3.951, 8.923], [0.556, 2.949, 8.914], [3.469, 4.04, 6.672], [1.964, 9.088, 12.138], [7.447, 10.14, 6.699], [7.831, 0.508, 10.926], [5.232, 3.31, 11.697], [8.226, 1.43, 13.455], [1.786, 5.547, 11.443], [9.123, 8.79, 11.343], [3.98, 4.497, 8.177], [5.157, 0.792, 7.53], [2.239, 5.342, 9.927], [6.055, 1.984, 12.11], [3.504, 1.162, 10.748], [7.414, 4.981, 6.636], [8.88, 9.97, 10.247], [10.108, 0.41, 9.713], [7.375, 6.328, 16.28], [0.67, 7.384, 17.937], [8.967, 9.32, 17.408], [5.334, 5.329, 19.48], [7.384, 5.316, 18.015], [5.194, 4.532, 16.6], [5.992, 2.42, 15.127], [8.325, 0.137, 16.178], [8.968, 7.583, 16.148], [8.994, 7.313, 20.001], [2.003, 9.469, 23.742], [0.037, 4.736, 18.72], [2.001, 2.785, 22.217], [1.847, 3.978, 18.478], [5.5, 8.034, 22.222], [7.861, 1.825, 15.33], [3.751, 6.63, 21.736], [7.556, 10.319, 18.746], [9.003, 9.465, 23.747], [7.251, 9.152, 21.93], [2.001, 1.408, 23.689], [7.142, 7.0, 13.219], [2.812, 10.347, 16.998], [3.753, 0.119, 23.314], [0.505, 7.332, 15.828], [5.638, 9.207, 18.301], [2.002, 6.659, 23.692], [0.252, 9.152, 21.926], [0.254, 6.631, 21.735], [2.682, 7.685, 15.926], [0.251, 3.902, 21.924], [5.501, 2.785, 22.217], [7.252, 0.118, 23.315], [1.999, 4.217, 23.743], [7.25, 6.632, 21.736], [5.316, 9.654, 16.394], [3.75, 1.381, 21.733], [7.252, 5.368, 23.315], [0.254, 1.38, 21.731], [9.002, 2.784, 22.216], [7.194, 7.892, 17.916], [5.503, 4.213, 23.746], [3.568, 5.374, 14.768], [3.751, 5.369, 23.317], [7.253, 1.38, 21.732], [7.142, 6.585, 19.554], [0.252, 5.368, 23.314], [9.002, 6.655, 23.689], [0.319, 1.324, 19.543], [3.752, 3.903, 21.928], [1.972, 7.885, 20.066], [9.002, 8.034, 22.221], [5.543, 6.932, 15.588], [3.755, 9.155, 21.925], [9.002, 1.404, 23.685], [5.579, 7.852, 20.053], [2.003, 8.035, 22.219], [1.741, 9.168, 18.265], [0.252, 0.119, 23.313], [3.854, 3.008, 18.329], [3.66, 6.587, 19.587], [5.198, 0.254, 19.403], [5.501, 9.463, 23.751], [2.138, 5.308, 20.044], [9.002, 4.215, 23.744], [1.922, 2.67, 20.128], [3.718, 1.497, 19.659], [2.576, 10.328, 14.517], [0.348, 6.412, 19.648], [5.503, 1.403, 23.684], [7.252, 3.903, 21.927], [5.499, 6.654, 23.692], [9.594, 2.808, 15.711], [3.026, 5.567, 17.769], [7.93, 7.356, 11.686], [1.38, 1.316, 15.728], [0.639, 7.689, 13.904], [3.935, 6.162, 16.256], [-0.188, 10.016, 18.854], [3.829, 8.147, 18.215], [0.942, 2.184, 17.838], [4.956, 6.632, 13.302], [5.603, 3.815, 18.314], [6.892, 2.481, 17.978], [8.161, 4.887, 15.208], [4.178, 8.73, 13.66], [9.956, 4.089, 13.445], [5.616, 2.646, 20.113], [8.925, 2.096, 19.962], [2.162, 0.18, 19.592], [4.547, 3.508, 14.992], [3.679, 9.304, 15.725], [7.184, 1.464, 19.512], [3.609, 0.578, 12.25], [1.109, 2.057, 13.792]]}, "notes_on_the_results": {"known_limit": "Where our DFT code holds a lanthanide's 4f shell in the core, it uses pslibrary's PAW files with an added f projector. That projector was set by agreement with VASP, so a repeat in VASP isn't wholly independent. "}, "run_times": ["melt and quench of 2 cells with the learned potential PET-MAD, 64 runs (167 atoms): 2,048 to 5,146 s each on 4 vCPUs (AMD EPYC, Intel Xeon).", "r²SCAN relaxation in our DFT code, 127 runs (167 atoms): 100 to 1,174 s each on 16 vCPUs (AMD EPYC, Intel Xeon).", "HSE06 single point in our DFT code, 4 runs (167 atoms): 507 to 1,115 s each on 16 vCPUs (AMD EPYC, Intel Xeon)."]}